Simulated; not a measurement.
{"formula": "Cr4AlSi", "space_group": "P4/mmm", "property": "Bader charges", "method": {"name": "r²SCAN, with Bader's analysis of the density", "program": "our DFT code", "known_error": "In our tests on over 100 crystals, our DFT code's and VASP's mean charges of an element differed by 0.01 e in the median, and by about 0.3 e at most, in perchlorates, where our DFT code's match a calculation with all the electrons."}, "notes": ["Sites are numbered by element in the order of the structure's list, and are given only where an element's atoms differ by 0.05 e or more.", "A Bader charge is not an oxidation state: in a salt it's usually smaller, and in an alloy it also counts how the atoms share the space.", "Our own script averages the atoms' charges, and gives any maximum of the density on a bond between two like atoms of a non-metal or metalloid to those atoms.", "Electrons between the atoms, as in an electride, count as an atom's unless the density has a maximum there.", "The remaining notes are on the crystal's structure and ground state.", "r²SCAN puts the magnetic metals Cr, Fe and Co too low in energy beside many of their compounds, so one that has been made can seem unstable, most of all where that element is among its competing phases.", "r²SCAN can give a metal moments that are too large, or that the real one lacks, and can choose the wrong order."], "structure": {"cell": {"a": 2.99, "c": 8.419}, "sites": [["Cr", "2g", 0, 0, 0.3394], ["Cr", "2h", 0.5, 0.5, 0.1818], ["Al", "1a", 0, 0, 0], ["Si", "1d", 0.5, 0.5, 0.5]], "relaxed_in": "r²SCAN", "starting_structure": "a calculated one from the Open Quantum Materials Database"}, "values": {"mean_charges_e": {"Cr": 0.0, "Al": 0.57, "Si": -0.58}, "charges_of_unlike_sites_e": {"Cr1": 0.18, "Cr2": -0.17}, "mean_basin_volumes_Å3": {"Cr": 12.5, "Al": 11.2, "Si": 14.2}}, "ground_state": {"method": "r²SCAN", "program": "our DFT code", "energy_above_hull_meV_per_atom": 87, "magnetic_order": "ferrimagnetic"}, "run_times": {"this_property": ["Our DFT code, r²SCAN single point with Bader charges (6 atoms, 1,152 k-points, spin-polarised): 72 s on 4 vCPUs (Intel Xeon)."]}}